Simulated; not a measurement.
{"formula": "Nb4AuC2O", "space_group": "P-6m2", "property": "orbital make-up of the electronic states", "method": {"name": "r²SCAN, with Löwdin's projections of the states", "program": "our DFT code", "known_error": "In our tests on 61 crystals, our DFT code and VASP agreed within 0.05 eV on a centre and 1 point on a share nine times in ten, but another choice of orbitals often changes a share by 10 to 60% of itself, and typically moves a centre by 0.1 eV, or by 0.3 for an early metal's d and 0.7 for a metal's p."}, "notes": ["Our DFT code projects the states on free atoms' orbitals, made orthogonal by Löwdin's method, and our own script averages over energy, so counts and shares are approximate.", "A shell's centre is the mean energy of the middle 80% of its filled states, over all its element's atoms, and its marks are the means around their 10% and 90% points. Its count includes its share of the bonds, so a formally empty shell has one too.", "What a shell has below the lowest energy that is counted, as in the 2s bands of N, O and F, is left out, so its count can be short.", "Energies are from the Fermi level, and states are counted down to −12 eV. A shell may have gaps between its marks, so its centre is a mean and needn't be a level. Weight in a distant band can pull a mark far out, and the centre too.", "Densities of states are of both spins, and are converged to about 5%, except beside narrow peaks and in dips. Those at the Fermi level are averaged over about 0.1 eV, so beside a steep edge they take in its tail.", "The rest of the states lies in shells that aren't named, such as most elements' outer s, or in no orbital, as between the atoms. Most metals' empty p shells aren't projected on, so their neighbours' counts and shares take in part of that weight.", "These states are calculated without spin–orbit coupling, which would split Au 5d."], "values": {"filled_shells": {"Nb 4d": {"electrons_per_atom": 3.7, "centre_eV": -3.37, "lower_mark_eV": -6.5, "upper_mark_eV": -0.6}, "Au 5d": {"electrons_per_atom": 9.6, "centre_eV": -4.62, "lower_mark_eV": -5.8, "upper_mark_eV": -2.9}, "C 2p": {"electrons_per_atom": 3.2, "centre_eV": -4.96, "lower_mark_eV": -6.4, "upper_mark_eV": -3.6}, "O 2p": {"electrons_per_atom": 4.9, "centre_eV": -6.63, "lower_mark_eV": -7.8, "upper_mark_eV": -4.4}}, "states_at_the_fermi_level_per_eV_per_atom": 0.38, "mean_states_per_eV_per_atom_in_ranges_from_the_fermi_level": {"−1.5 to 0 eV": 0.47, "−0.3 to 0 eV": 0.45, "0 to 0.3 eV": 0.35, "0 to 1.5 eV": 0.55}, "shares_at_the_fermi_level_percent": {"Nb 4d": 77, "Au 5d": 5, "C 2p": 5, "O 2p": 3, "the rest": 10}, "states_at_the_fermi_level_per_eV_per_atom_of_its_element": {"Nb 4d": 0.59, "Au 5d": 0.15, "C 2p": 0.07, "O 2p": 0.098}}, "structure": {"cell": {"a": 3.173, "c": 12.153}, "sites": [["Nb", "2g", 0, 0, 0.3747], ["Nb", "2h", "1/3", "2/3", 0.1861], ["Au", "1a", 0, 0, 0], ["C", "2i", "2/3", "1/3", 0.2788], ["O", "1d", "1/3", "2/3", 0.5]], "relaxed_in": "r²SCAN", "starting_structure": "a calculated one from the Open Quantum Materials Database"}, "ground_state": {"method": "r²SCAN", "program": "our DFT code", "energy_above_hull_meV_per_atom": 87, "magnetic_order": "none"}, "notes_on_the_results": {"notes": ["Within 1.5 eV of the Fermi level the density of states, per eV and atom and averaged over about 0.1 eV, is highest (0.88) at the upper end of that range. Within 1.5 eV of the Fermi level it is lowest (0.27) at the lower end of that range."]}, "run_times": {"this_property": ["Our DFT code, r²SCAN single point with density of states (8 atoms, 507 k-points, 3,456-point k-mesh for the density of states): 48 s on 4 vCPUs (AMD EPYC)."]}}